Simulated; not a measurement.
{"formula": "RbTl2F8", "space_group": "C2/m", "property": "Bader charges", "method": {"name": "r²SCAN, with Bader's analysis of the density", "program": "our DFT code", "known_error": "In our tests on over 100 crystals, our DFT code's and VASP's mean charges of an element differed by 0.01 e in the median, and by about 0.3 e at most, in perchlorates, where our DFT code's match a calculation with all the electrons."}, "notes": ["Sites are numbered by element in the order of the structure's list, and are given only where an element's atoms differ by 0.05 e or more.", "A Bader charge is not an oxidation state: in a salt it's usually smaller, and in an alloy it also counts how the atoms share the space.", "Our own script averages the atoms' charges, and gives any maximum of the density on a bond between two like atoms of a non-metal or metalloid to those atoms.", "The values leave out spin–orbit coupling.", "The remaining notes are on the crystal's structure and ground state.", "Where the moments lie on non-metals, the gap in r²SCAN can be far narrower than a hybrid functional's.", "r²SCAN can choose the wrong magnetic order, or give one to a crystal that really has none."], "caution": "The crystal's structure or ground state is in some doubt; see the notes after the results.", "structure": {"cell": {"a": 6.776, "b": 11.201, "c": 4.24, "beta": 94.33}, "sites": [["Rb", "2a", 0, 0, 0], ["Tl", "4h", 0, 0.31, 0.5], ["F", "4g", 0, 0.2604, 0], ["F", "4i", 0.4455, 0, 0.205], ["F", "8j", 0.1974, 0.1385, 0.5275]], "relaxed_in": "r²SCAN", "starting_structure": "a calculated one from the Alexandria database"}, "values": {"mean_charges_e": {"Rb": 0.93, "Tl": 1.99, "F": -0.61}, "charges_of_unlike_sites_e": {"F1": -0.7, "F2": -0.4, "F3": -0.68}, "mean_basin_volumes_Å3": {"Rb": 23.8, "Tl": 13.8, "F": 13.6}}, "ground_state": {"method": "r²SCAN", "program": "our DFT code", "energy_above_hull_meV_per_atom": 6, "magnetic_order": "ferromagnetic", "kind_of_order_is_decided_in_this_method": false}, "notes_on_the_results": {"notes": ["The remaining notes are on the crystal's structure and ground state.", "The magnetic order is undecided, since the lowest states are too close to rank with confidence."]}, "run_times": {"this_property": ["Our DFT code, r²SCAN single point with Bader charges (11 atoms, 240 k-points, spin-polarised): 24 s on 16 vCPUs (Intel Xeon)."]}}